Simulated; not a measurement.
{"material": "RhSn₂ on AlGaN₂(0001)", "family": "contacts to nitride semiconductors", "design": {"semiconductor": "AlGaN2", "face": "(0001)", "contact": "RhSn2"}, "name": "RhSn₂ on AlGaN₂(0001)", "semiconductor": "AlGaN2", "semiconductor_face": "(0001)", "contact": "RhSn2", "contact_structure": "relaxed from COD 1523795", "contact_space_group": "I4/mcm", "spin": "none, so any magnetic order is left out", "terminating_element": null, "segregated_element": null, "method": "Periodic cells of alternating semiconductor and contact, each with two interfaces and its own orientation of the contact, which takes the strain. The learned potential PET-MAD chose each cell's endings and arrangement. Our DFT code then relaxed all but the semiconductor's middle in r²SCAN (PAW, 480 eV). A barrier joins r²SCAN's Fermi level to the bulk's HSE06 band edges through the electrostatic potential in that middle, with spin–orbit coupling in the valence edge. It is the named face's, and the interface energy is the mean of that face's and the opposite one's. The interface energy is against the bulk semiconductor and the strained contact, whose strain energy is the learned potential's, at the chemical potentials given, which are in the middle of any range that is left free, and against the pure element for any added atoms. That with no reservoir has each cell at the potentials that favour it least, of those that the two crystals allow with the difference between the two mixed elements held as given. A relaxation has settled once its forces are under 0.12 eV/Å and the next step promises under 0.03 eV, or once they are under 0.35 eV/Å and two steps have gained under 0.03 eV.", "check_against_measurements": {"summary": "This method failed its comparison with measurements on such contacts. Against published electron barriers of 13 contacts on GaN and AlN, it was 1.16 eV off (root mean square), though studies of n-type and p-type layers differ by more than that among themselves. Within one study, the difference between two contacts was 1.00 eV off, which is worse than the 0.42 eV of predicting none. AlGaN₂, BN, most compounds and interface energies are unchecked. That comparison came before the search was made to favour stoichiometric faces, and a rerun of most of its cases was still worse than predicting none. The calculated gaps of GaN and AlN are 3.15 and 5.61 eV, against a measured 3.43 (Liu et al., MRS Proceedings) and 6.02 (Physical Review B 82, 075208, 2010). So these values are this method's, and aren't known to be a real contact's.", "properties": {}}, "notes": ["across this face the ordered alloy is a stack of pure planes, and each face is tried with only three of its four endings, so which parent compound's layer the contact meets, and a surplus of up to a plane, needn't be a preference", "on this polar face the barrier is rough, as the potential's slope in the semiconductor's middle is followed in a straight line to the face", "every interface is clean and at 0 K; the search lets the outer 3 to 4 Å of each crystal mix, which for a reactive metal can take up most or all of the contact, as that may be only 11 Å thick", "the search is short and can miss the lowest arrangement, and the barriers have no image lowering or band bending", "the k-mesh is shifted to leave out the zone's centre, so states at a band's very edge aren't sampled; a negative barrier means that the Fermi level lies in the band, and its size is rough", "VASP supplied the band edges' small steps from the k-mesh to the true extrema, and the spin–orbit shift", "the two mixed elements' chemical potentials differ as the energies of formation of AlN and GaN do, or as nearly as the contact allows", "in choosing the cells, any more or less N than a stoichiometric face has was priced at whichever end of the semiconductor's range of chemical potentials favours it least", "AlGaN₂ is an ordered crystal, which stands for the alloy with equal parts", "the search could add or remove outer atoms, so the element that meets the contact needn't be the one that usually ends this face"], "electron_barrier_eV": 1.43, "hole_barrier_eV": 2.76, "hse06_band_gap_eV": 4.18, "interface_energy_J_per_m2": 1.57, "interface_energy_with_no_reservoir_J_per_m2": 1.63, "values_are": "means over the cells", "cells_without_a_result": 0, "barrier_standard_error_eV": 0.14, "barrier_standard_error_is": "from the 0.27 eV by which such a contact's cells usually scatter", "chemical_potentials_against_the_elements_eV": {"Al": -2.6, "Ga": -0.65, "N": -0.65, "Rh": -0.66, "Sn": -0.33}, "cells": [{"contact_face": "(110)", "contact_strains_percent": [3.8, -4.7], "area_angstrom2": 25.7, "formula": "Al12Ga15N27Rh6Sn13", "electron_barrier_eV": 1.38, "hole_barrier_eV": 2.8, "interface_energy_J_per_m2": 1.48, "rough_electron_barrier_at_the_opposite_face_eV": 3.17, "k_mesh": [6, 6, 1], "largest_force_eV_per_angstrom": 0.086, "relaxation_settled": true, "thickest_mixed_layer_angstrom": 0.0, "contact_atoms": 19, "contact_atoms_over_3.6_angstrom_from_the_semiconductors": 14, "structure_from_the_learned_potential": {"lattice_angstrom": [[0.0, 5.448, 0.0], [-4.718, -2.724, 0.0], [1.589, -0.899, 38.752]], "species": ["Sn", "Rh", "Rh", "Sn", "Sn", "N", "N", "N", "Ga", "Ga", "Ga", "N", "N", "N", "Al", "Al", "Al", "N", "N", "N", "Ga", "Ga", "Ga", "N", "N", "N", "Al", "Al", "Al", "N", "N", "N", "Ga", "Ga", "Ga", "N", "N", "N", "Al", "Al", "Al", "N", "N", "N", "Ga", "Ga", "Ga", "N", "N", "N", "Al", "Al", "Al", "N", "N", "N", "Ga", "Ga", "Ga", "Sn", "Sn", "Sn", "Rh", "Rh", "Sn", "Sn", "Sn", "Sn", "Rh", "Rh", "Sn", "Sn", "Sn"], "cartesian_positions_angstrom": [[-1.577, 2.711, -14.722], [-3.936, 1.349, -14.571], [-3.935, -1.375, -14.573], [-0.18, -0.015, -12.588], [-2.972, -0.016, -12.588], [-4.71, 2.72, -10.494], [-3.156, -0.004, -10.492], [-1.574, 2.727, -10.522], [-0.053, 1.847, -9.863], [-3.094, 1.847, -9.863], [-1.574, 4.48, -9.844], [-3.153, 1.81, -7.892], [-4.712, -0.913, -7.892], [-1.573, -0.901, -7.884], [-1.573, 2.721, -7.326], [0.001, 0.0, -7.319], [-3.147, 0.0, -7.319], [-3.147, 0.0, -5.423], [-0.001, 0.0, -5.423], [-1.574, 2.724, -5.428], [-4.719, -0.908, -4.762], [-1.574, 4.54, -4.762], [-3.146, 1.816, -4.762], [-4.718, -0.908, -2.798], [-1.573, 4.54, -2.798], [-3.145, 1.816, -2.798], [-3.145, 0.0, -2.226], [0.0, 0.0, -2.226], [-1.573, 2.724, -2.226], [-3.145, 0.0, -0.334], [0.0, 0.0, -0.334], [-1.573, 2.724, -0.334], [-4.718, -0.908, 0.334], [-1.573, 4.54, 0.334], [-3.145, 1.816, 0.334], [-4.718, -0.908, 2.3], [-1.573, 4.54, 2.3], [-3.145, 1.816, 2.3], [-3.145, 0.0, 2.872], [0.0, 0.0, 2.872], [-1.573, 2.724, 2.872], [-3.145, 0.002, 4.777], [-0.001, -0.002, 4.776], [-1.576, 2.726, 4.777], [-4.719, -0.908, 5.412], [-1.573, 4.541, 5.423], [-3.147, 1.818, 5.423], [-1.572, -0.906, 7.414], [-3.145, 1.818, 7.414], [-4.718, -0.91, 7.388], [-1.56, 2.72, 7.942], [-3.158, -0.004, 7.941], [0.0, 5.46, 7.949], [-1.544, 2.714, 9.861], [-3.176, -0.009, 9.86], [-4.72, 2.746, 9.877], [-4.719, -0.91, 10.6], [-1.588, -0.906, 10.461], [-3.134, 1.819, 10.461], [-1.486, 4.537, 13.108], [-3.203, 1.813, 13.11], [-4.708, -0.911, 14.043], [-2.35, 3.177, 15.266], [-2.341, 0.454, 15.267], [-4.707, 1.814, 16.057], [-1.481, 1.814, 17.494], [-3.209, -0.909, 17.496], [-4.704, 1.812, 19.029], [-2.349, 0.45, 19.749], [-2.341, 3.174, 19.744], [-4.705, -0.915, 20.701], [-1.474, 4.538, 22.041], [-3.219, 1.813, 22.042]]}, "structure_relaxed_in_r2scan": {"lattice_angstrom": [[0.0, 5.448, 0.0], [-4.718, -2.724, 0.0], [1.588, -0.938, 38.76]], "species": ["Sn", "Rh", "Rh", "Sn", "Sn", "N", "N", "N", "Ga", "Ga", "Ga", "N", "N", "N", "Al", "Al", "Al", "N", "N", "N", "Ga", "Ga", "Ga", "N", "N", "N", "Al", "Al", "Al", "N", "N", "N", "Ga", "Ga", "Ga", "N", "N", "N", "Al", "Al", "Al", "N", "N", "N", "Ga", "Ga", "Ga", "N", "N", "N", "Al", "Al", "Al", "N", "N", "N", "Ga", "Ga", "Ga", "Sn", "Sn", "Sn", "Rh", "Rh", "Sn", "Sn", "Sn", "Sn", "Rh", "Rh", "Sn", "Sn", "Sn"], "cartesian_positions_angstrom": [[-1.575, 2.711, -14.828], [-3.928, 1.35, -14.58], [-3.941, -1.374, -14.581], [-0.177, -0.008, -12.59], [-2.971, -0.03, -12.591], [-4.708, 2.721, -10.483], [-3.155, -0.005, -10.483], [-1.571, 2.727, -10.495], [-0.046, 1.843, -9.858], [-3.098, 1.842, -9.862], [-1.572, 4.488, -9.842], [-3.152, 1.81, -7.88], [-4.711, -0.914, -7.878], [-1.572, -0.9, -7.873], [-1.573, 2.721, -7.33], [0.002, -0.001, -7.316], [-3.147, -0.0, -7.316], [-3.146, -0.001, -5.414], [0.001, -0.001, -5.414], [-1.573, 2.723, -5.422], [-4.719, -0.908, -4.769], [-1.572, 4.538, -4.769], [-3.144, 1.816, -4.768], [-4.718, -0.908, -2.798], [-1.573, 4.54, -2.798], [-3.145, 1.816, -2.798], [-3.145, 0.0, -2.226], [0.0, 0.0, -2.226], [-1.573, 2.724, -2.226], [-3.145, 0.0, -0.334], [0.0, 0.0, -0.334], [-1.573, 2.724, -0.334], [-4.718, -0.908, 0.334], [-1.573, 4.54, 0.334], [-3.145, 1.816, 0.334], [-4.718, -0.908, 2.3], [-1.573, 4.54, 2.3], [-3.145, 1.816, 2.3], [-3.145, 0.0, 2.872], [0.0, 0.0, 2.872], [-1.573, 2.724, 2.872], [-3.143, 0.007, 4.772], [0.001, 0.004, 4.77], [-1.574, 2.731, 4.772], [-4.718, -0.903, 5.418], [-1.571, 4.547, 5.428], [-3.146, 1.823, 5.428], [-1.57, -0.893, 7.4], [-3.146, 1.831, 7.4], [-4.717, -0.898, 7.379], [-1.561, 2.734, 7.955], [-3.155, 0.009, 7.955], [0.001, 5.471, 7.971], [-1.548, 2.735, 9.852], [-3.169, 0.009, 9.851], [-4.716, 2.755, 9.881], [-4.718, -0.891, 10.619], [-1.59, -0.892, 10.501], [-3.126, 1.829, 10.5], [-1.493, 4.563, 13.122], [-3.204, 1.823, 13.124], [-4.712, -0.898, 14.0], [-2.216, 3.118, 15.249], [-2.485, 0.389, 15.264], [-4.707, 1.824, 16.044], [-1.483, 1.753, 17.491], [-3.219, -0.969, 17.495], [-4.71, 1.762, 19.045], [-2.333, 0.407, 19.749], [-2.363, 3.13, 19.736], [-4.707, -0.954, 20.713], [-1.482, 4.482, 22.042], [-3.212, 1.778, 22.042]]}}, {"contact_face": "(112)", "contact_strains_percent": [3.8, 1.5], "area_angstrom2": 51.4, "formula": "Al24Ga30N54Rh12Sn24", "electron_barrier_eV": 1.47, "hole_barrier_eV": 2.71, "interface_energy_J_per_m2": 1.57, "rough_electron_barrier_at_the_opposite_face_eV": 2.09, "k_mesh": [6, 4, 1], "largest_force_eV_per_angstrom": 0.098, "relaxation_settled": true, "thickest_mixed_layer_angstrom": 0.0, "contact_atoms": 36, "contact_atoms_over_3.6_angstrom_from_the_semiconductors": 25, "structure_from_the_learned_potential": {"lattice_angstrom": [[0.0, 5.448, 0.0], [-9.436, 0.0, 0.0], [1.559, 1.632, 37.852]], "species": ["Sn", "Rh", "Rh", "Sn", "Sn", "Sn", "Rh", "Rh", "Sn", "Sn", "Sn", "Sn", "N", "N", "N", "N", "N", "N", "Ga", "Ga", "Ga", "Ga", "Ga", "Ga", "N", "N", "N", "N", "N", "N", "Al", "Al", "Al", "Al", "Al", "Al", "N", "N", "N", "N", "N", "N", "Ga", "Ga", "Ga", "Ga", "Ga", "Ga", "N", "N", "N", "N", "N", "N", "Al", "Al", "Al", "Al", "Al", "Al", "N", "N", "N", "N", "N", "N", "Ga", "Ga", "Ga", "Ga", "Ga", "Ga", "N", "N", "N", "N", "N", "N", "Al", "Al", "Al", "Al", "Al", "Al", "N", "N", "N", "N", "N", "N", "Ga", "Ga", "Ga", "Ga", "Ga", "Ga", "N", "N", "N", "N", "N", "N", "Al", "Al", "Al", "Al", "Al", "Al", "N", "N", "N", "N", "N", "N", "Ga", "Ga", "Ga", "Ga", "Ga", "Ga", "Sn", "Sn", "Sn", "Rh", "Rh", "Sn", "Sn", "Rh", "Rh", "Sn", "Sn", "Sn", "Sn", "Sn", "Rh", "Sn", "Rh", "Sn", "Sn", "Sn", "Rh", "Sn", "Rh", "Sn"], "cartesian_positions_angstrom": [[-9.431, 4.909, -16.021], [-2.311, 1.036, -15.235], [-7.131, 1.031, -15.235], [-3.124, 3.652, -15.207], [-6.31, 3.646, -15.208], [-9.436, 1.693, -13.941], [-2.143, 2.828, -12.828], [-7.29, 2.824, -12.828], [-3.097, 0.121, -12.661], [-6.336, 0.118, -12.661], [0.003, 4.5, -12.568], [-4.717, 2.8, -12.408], [-7.824, 2.727, -10.63], [-1.614, 2.727, -10.63], [-0.001, 5.355, -10.548], [-3.143, 0.026, -10.485], [-6.296, 0.026, -10.485], [-4.719, 2.745, -10.316], [0.0, 1.799, -10.056], [-1.59, 4.502, -9.851], [-7.848, 4.501, -9.85], [-6.336, 1.83, -9.804], [-3.101, 1.831, -9.803], [-4.719, 4.595, -9.788], [0.0, 1.813, -8.0], [-1.577, 4.531, -7.903], [-7.859, 4.531, -7.902], [-6.304, 1.814, -7.863], [-3.132, 1.814, -7.863], [-4.718, 4.558, -7.854], [-0.0, 0.011, -7.358], [-1.55, 2.714, -7.327], [-7.886, 2.714, -7.327], [-4.718, 2.724, -7.308], [-6.301, 5.448, -7.291], [-3.135, 0.001, -7.291], [-6.297, 5.447, -5.411], [-7.875, 2.723, -5.435], [-3.141, 5.447, -5.411], [-4.719, 2.724, -5.42], [-0.001, 0.007, -5.456], [-1.563, 2.723, -5.435], [-7.874, 4.539, -4.762], [-9.437, 1.812, -4.756], [-4.719, 4.54, -4.753], [-6.297, 1.82, -4.758], [-1.564, 4.54, -4.762], [-3.141, 1.82, -4.758], [-7.864, 4.54, -2.798], [-9.436, 1.816, -2.798], [-4.718, 4.54, -2.798], [-6.291, 1.816, -2.798], [-1.573, 4.54, -2.798], [-3.145, 1.816, -2.798], [-6.291, 5.448, -2.226], [-7.864, 2.724, -2.226], [-3.145, 5.448, -2.226], [-4.718, 2.724, -2.226], [0.0, 0.0, -2.226], [-1.573, 2.724, -2.226], [-6.291, 5.448, -0.334], [-7.864, 2.724, -0.334], [-3.145, 5.448, -0.334], [-4.718, 2.724, -0.334], [0.0, 0.0, -0.334], [-1.573, 2.724, -0.334], [-7.864, 4.54, 0.334], [-9.436, 1.816, 0.334], [-4.718, 4.54, 0.334], [-6.291, 1.816, 0.334], [-1.573, 4.54, 0.334], [-3.145, 1.816, 0.334], [-7.864, 4.54, 2.3], [-9.436, 1.816, 2.3], [-4.718, 4.54, 2.3], [-6.291, 1.816, 2.3], [-1.573, 4.54, 2.3], [-3.145, 1.816, 2.3], [-6.291, 5.448, 2.872], [-7.864, 2.724, 2.872], [-3.145, 5.448, 2.872], [-4.718, 2.724, 2.872], [0.0, 0.0, 2.872], [-1.573, 2.724, 2.872], [-6.298, 5.448, 4.776], [-7.865, 2.729, 4.767], [-3.147, 5.451, 4.775], [-4.721, 2.723, 4.776], [0.005, 0.001, 4.776], [-1.573, 2.722, 4.776], [-7.864, 4.534, 5.44], [-9.427, 1.819, 5.422], [-4.724, 4.543, 5.411], [-6.302, 1.819, 5.422], [-1.569, 4.543, 5.411], [-3.146, 1.819, 5.42], [-6.304, 1.822, 7.392], [-9.423, 1.822, 7.393], [-1.571, 4.541, 7.386], [-4.72, 4.541, 7.386], [-3.145, 1.817, 7.426], [-7.863, 4.528, 7.429], [-3.145, 5.43, 7.917], [-1.544, 2.729, 7.928], [-4.747, 2.728, 7.928], [-0.002, 0.016, 7.946], [-6.289, 0.016, 7.946], [-7.863, 2.706, 8.02], [-1.557, 2.732, 9.847], [-4.736, 2.732, 9.848], [-3.147, 5.439, 9.863], [-6.272, 0.032, 9.836], [-0.023, 0.031, 9.836], [-7.865, 2.7, 9.959], [-3.146, 1.829, 10.244], [-7.866, 4.558, 10.402], [-4.745, 4.545, 10.48], [-1.551, 4.544, 10.481], [-0.04, 1.812, 10.729], [-6.254, 1.811, 10.731], [-7.868, 0.408, 12.786], [-4.696, 4.519, 13.166], [-1.599, 4.513, 13.172], [-0.627, 1.793, 13.281], [-5.67, 1.792, 13.282], [-7.867, 3.222, 13.989], [-3.151, 1.847, 14.434], [-5.44, 3.398, 15.6], [-0.847, 3.392, 15.604], [-9.455, 0.636, 15.62], [-6.284, 0.634, 15.62], [-3.149, 4.79, 16.256], [-7.872, 3.489, 17.144], [-4.664, 2.228, 17.95], [-0.761, 4.925, 17.979], [-1.645, 2.225, 17.953], [-5.556, 4.922, 17.982], [-7.873, 0.932, 18.681], [-3.157, 5.053, 19.55], [-9.385, 3.772, 20.321], [-5.478, 1.071, 20.3], [-6.369, 3.773, 20.323], [-0.816, 1.067, 20.301], [-3.16, 2.539, 21.3]]}, "structure_relaxed_in_r2scan": {"lattice_angstrom": [[0.0, 5.448, 0.0], [-9.436, 0.0, 0.0], [1.566, 1.689, 37.824]], "species": ["Sn", "Rh", "Rh", "Sn", "Sn", "Sn", "Rh", "Rh", "Sn", "Sn", "Sn", "Sn", "N", "N", "N", "N", "N", "N", "Ga", "Ga", "Ga", "Ga", "Ga", "Ga", "N", "N", "N", "N", "N", "N", "Al", "Al", "Al", "Al", "Al", "Al", "N", "N", "N", "N", "N", "N", "Ga", "Ga", "Ga", "Ga", "Ga", "Ga", "N", "N", "N", "N", "N", "N", "Al", "Al", "Al", "Al", "Al", "Al", "N", "N", "N", "N", "N", "N", "Ga", "Ga", "Ga", "Ga", "Ga", "Ga", "N", "N", "N", "N", "N", "N", "Al", "Al", "Al", "Al", "Al", "Al", "N", "N", "N", "N", "N", "N", "Ga", "Ga", "Ga", "Ga", "Ga", "Ga", "N", "N", "N", "N", "N", "N", "Al", "Al", "Al", "Al", "Al", "Al", "N", "N", "N", "N", "N", "N", "Ga", "Ga", "Ga", "Ga", "Ga", "Ga", "Sn", "Sn", "Sn", "Rh", "Rh", "Sn", "Sn", "Rh", "Rh", "Sn", "Sn", "Sn", "Sn", "Sn", "Rh", "Sn", "Rh", "Sn", "Sn", "Sn", "Rh", "Sn", "Rh", "Sn"], "cartesian_positions_angstrom": [[-9.434, 4.723, -15.934], [-2.33, 0.944, -15.198], [-7.11, 0.942, -15.197], [-3.139, 3.585, -15.201], [-6.296, 3.583, -15.2], [-9.437, 1.907, -14.184], [-2.11, 2.821, -12.807], [-7.326, 2.82, -12.807], [-3.092, 0.125, -12.647], [-6.344, 0.125, -12.647], [0.0, 4.645, -12.586], [-4.718, 2.833, -12.436], [-7.83, 2.727, -10.597], [-1.606, 2.727, -10.597], [0.0, 5.368, -10.527], [-3.137, 0.028, -10.468], [-6.299, 0.028, -10.468], [-4.718, 2.752, -10.326], [0.0, 1.808, -10.042], [-1.585, 4.5, -9.847], [-7.851, 4.5, -9.847], [-6.334, 1.838, -9.81], [-3.102, 1.838, -9.81], [-4.718, 4.596, -9.792], [0.0, 1.814, -7.977], [-1.578, 4.534, -7.889], [-7.858, 4.533, -7.889], [-6.301, 1.818, -7.857], [-3.135, 1.818, -7.857], [-4.718, 4.561, -7.85], [0.0, 0.012, -7.353], [-1.552, 2.716, -7.326], [-7.885, 2.716, -7.326], [-4.718, 2.728, -7.31], [-6.3, 5.452, -7.293], [-3.136, 0.004, -7.293], [-6.295, 5.448, -5.407], [-7.872, 2.724, -5.428], [-3.141, 5.448, -5.407], [-4.718, 2.725, -5.416], [0.0, 0.006, -5.445], [-1.564, 2.724, -5.428], [-7.872, 4.54, -4.765], [-9.436, 1.812, -4.76], [-4.718, 4.541, -4.757], [-6.295, 1.82, -4.762], [-1.564, 4.54, -4.765], [-3.141, 1.82, -4.762], [-7.864, 4.54, -2.798], [-9.436, 1.816, -2.798], [-4.718, 4.54, -2.798], [-6.291, 1.816, -2.798], [-1.573, 4.54, -2.798], [-3.145, 1.816, -2.798], [-6.291, 5.448, -2.226], [-7.864, 2.724, -2.226], [-3.145, 5.448, -2.226], [-4.718, 2.724, -2.226], [0.0, 0.0, -2.226], [-1.573, 2.724, -2.226], [-6.291, 5.448, -0.334], [-7.864, 2.724, -0.334], [-3.145, 5.448, -0.334], [-4.718, 2.724, -0.334], [0.0, 0.0, -0.334], [-1.573, 2.724, -0.334], [-7.864, 4.54, 0.334], [-9.436, 1.816, 0.334], [-4.718, 4.54, 0.334], [-6.291, 1.816, 0.334], [-1.573, 4.54, 0.334], [-3.145, 1.816, 0.334], [-7.864, 4.54, 2.3], [-9.436, 1.816, 2.3], [-4.718, 4.54, 2.3], [-6.291, 1.816, 2.3], [-1.573, 4.54, 2.3], [-3.145, 1.816, 2.3], [-6.291, 5.448, 2.872], [-7.864, 2.724, 2.872], [-3.145, 5.448, 2.872], [-4.718, 2.724, 2.872], [0.0, 0.0, 2.872], [-1.573, 2.724, 2.872], [-6.295, 5.448, 4.772], [-7.864, 2.727, 4.764], [-3.146, 5.448, 4.767], [-4.719, 2.722, 4.77], [0.004, -0.0, 4.772], [-1.572, 2.722, 4.77], [-7.864, 4.533, 5.44], [-9.429, 1.818, 5.426], [-4.72, 4.541, 5.418], [-6.299, 1.818, 5.426], [-1.572, 4.541, 5.418], [-3.146, 1.815, 5.422], [-6.301, 1.822, 7.388], [-9.426, 1.822, 7.388], [-1.575, 4.54, 7.384], [-4.717, 4.54, 7.385], [-3.146, 1.812, 7.399], [-7.864, 4.531, 7.414], [-3.146, 5.437, 7.946], [-1.558, 2.723, 7.942], [-4.734, 2.723, 7.942], [-0.005, 0.012, 7.953], [-6.287, 0.012, 7.953], [-7.864, 2.71, 8.022], [-1.571, 2.726, 9.842], [-4.721, 2.725, 9.843], [-3.146, 5.442, 9.875], [-6.266, 0.026, 9.832], [-0.026, 0.026, 9.832], [-7.864, 2.704, 9.946], [-3.146, 1.821, 10.366], [-7.864, 4.561, 10.425], [-4.741, 4.534, 10.511], [-1.552, 4.534, 10.511], [-0.048, 1.818, 10.715], [-6.244, 1.818, 10.716], [-7.868, 0.428, 12.781], [-4.707, 4.514, 13.195], [-1.59, 4.513, 13.196], [-0.651, 1.799, 13.241], [-5.649, 1.8, 13.242], [-7.867, 3.24, 13.998], [-3.15, 1.83, 14.407], [-5.485, 3.384, 15.608], [-0.8, 3.384, 15.608], [-9.442, 0.648, 15.607], [-6.291, 0.648, 15.606], [-3.147, 4.787, 16.239], [-7.868, 3.467, 17.168], [-4.649, 2.209, 17.95], [-0.772, 4.928, 17.968], [-1.651, 2.209, 17.95], [-5.545, 4.926, 17.969], [-7.869, 0.918, 18.696], [-3.152, 5.027, 19.54], [-9.375, 3.726, 20.302], [-5.52, 1.026, 20.31], [-6.365, 3.725, 20.303], [-0.77, 1.025, 20.311], [-3.152, 2.456, 21.288]]}}, {"contact_face": "(112)", "contact_strains_percent": [3.8, 1.5], "area_angstrom2": 51.4, "formula": "Al24Ga30N54Rh10Sn19", "electron_barrier_eV": 1.47, "hole_barrier_eV": 2.72, "interface_energy_J_per_m2": 1.65, "rough_electron_barrier_at_the_opposite_face_eV": 2.4, "k_mesh": [6, 4, 1], "largest_force_eV_per_angstrom": 0.025, "relaxation_settled": true, "thickest_mixed_layer_angstrom": 0.0, "contact_atoms": 29, "contact_atoms_over_3.6_angstrom_from_the_semiconductors": 18, "structure_from_the_learned_potential": {"lattice_angstrom": [[0.0, 5.448, 0.0], [-9.436, 0.0, 0.0], [1.578, -2.051, 35.182]], "species": ["Sn", "Sn", "Rh", "Rh", "Sn", "Rh", "Rh", "Sn", "Sn", "Sn", "N", "N", "N", "N", "N", "N", "Ga", "Ga", "Ga", "Ga", "Ga", "Ga", "N", "N", "N", "N", "N", "N", "Al", "Al", "Al", "Al", "Al", "Al", "N", "N", "N", "N", "N", "N", "Ga", "Ga", "Ga", "Ga", "Ga", "Ga", "N", "N", "N", "N", "N", "N", "Al", "Al", "Al", "Al", "Al", "Al", "N", "N", "N", "N", "N", "N", "Ga", "Ga", "Ga", "Ga", "Ga", "Ga", "N", "N", "N", "N", "N", "N", "Al", "Al", "Al", "Al", "Al", "Al", "N", "N", "N", "N", "N", "N", "Ga", "Ga", "Ga", "Ga", "Ga", "Ga", "N", "N", "N", "N", "N", "N", "Al", "Al", "Al", "Al", "Al", "Al", "N", "N", "N", "N", "N", "Ga", "Ga", "N", "Ga", "Ga", "Ga", "Ga", "Sn", "Sn", "Sn", "Rh", "Rh", "Sn", "Sn", "Rh", "Rh", "Sn", "Sn", "Sn", "Sn", "Rh", "Sn", "Sn", "Rh", "Sn", "Sn"], "cartesian_positions_angstrom": [[-0.06, 4.657, -14.94], [-3.071, 4.656, -14.933], [-3.711, 1.978, -14.867], [-8.855, 1.983, -14.87], [-1.571, 1.738, -12.792], [-8.875, 0.203, -12.651], [-3.704, 0.207, -12.647], [-6.29, 0.102, -12.557], [-4.67, 2.924, -12.562], [-7.912, 2.926, -12.562], [-1.574, 2.655, -10.687], [-9.393, 5.44, -10.57], [-3.19, 5.44, -10.567], [-6.292, 0.015, -10.403], [-7.866, 2.742, -10.433], [-4.718, 2.743, -10.432], [-1.573, 4.51, -10.062], [-3.123, 1.792, -9.876], [-0.024, 1.791, -9.876], [-4.701, 4.565, -9.789], [-7.882, 4.564, -9.79], [-6.292, 1.834, -9.783], [-1.573, 4.527, -7.998], [-3.139, 1.814, -7.915], [-0.006, 1.813, -7.915], [-6.291, 1.821, -7.852], [-4.714, 4.542, -7.853], [-7.867, 4.542, -7.853], [-1.572, 2.736, -7.348], [-3.121, 5.441, -7.339], [-0.025, 5.441, -7.339], [-7.876, 2.722, -7.301], [-4.706, 2.722, -7.301], [-6.291, 5.447, -7.286], [-6.292, 5.448, -5.406], [-7.871, 2.721, -5.418], [-3.136, 5.448, -5.441], [-4.712, 2.721, -5.417], [-0.012, 0.0, -5.441], [-1.574, 2.731, -5.449], [-7.873, 4.542, -4.76], [-9.446, 1.814, -4.763], [-4.711, 4.542, -4.76], [-6.292, 1.819, -4.754], [-1.573, 4.538, -4.759], [-3.138, 1.814, -4.763], [-7.864, 4.54, -2.798], [-9.436, 1.816, -2.798], [-4.718, 4.54, -2.798], [-6.291, 1.816, -2.798], [-1.573, 4.54, -2.798], [-3.145, 1.816, -2.798], [-6.291, 5.448, -2.226], [-7.864, 2.724, -2.226], [-3.145, 5.448, -2.226], [-4.718, 2.724, -2.226], [0.0, 0.0, -2.226], [-1.573, 2.724, -2.226], [-6.291, 5.448, -0.334], [-7.864, 2.724, -0.334], [-3.145, 5.448, -0.334], [-4.718, 2.724, -0.334], [0.0, 0.0, -0.334], [-1.573, 2.724, -0.334], [-7.864, 4.54, 0.334], [-9.436, 1.816, 0.334], [-4.718, 4.54, 0.334], [-6.291, 1.816, 0.334], [-1.573, 4.54, 0.334], [-3.145, 1.816, 0.334], [-7.864, 4.54, 2.3], [-9.436, 1.816, 2.3], [-4.718, 4.54, 2.3], [-6.291, 1.816, 2.3], [-1.573, 4.54, 2.3], [-3.145, 1.816, 2.3], [-6.291, 5.448, 2.872], [-7.864, 2.724, 2.872], [-3.145, 5.448, 2.872], [-4.718, 2.724, 2.872], [0.0, 0.0, 2.872], [-1.573, 2.724, 2.872], [-6.291, 5.45, 4.777], [-7.869, 2.722, 4.775], [-3.147, 5.45, 4.777], [-4.719, 2.727, 4.779], [-0.001, 0.003, 4.771], [-1.569, 2.722, 4.775], [-7.869, 4.54, 5.416], [-9.437, 1.811, 5.436], [-4.719, 4.544, 5.421], [-6.296, 1.82, 5.416], [-1.569, 4.54, 5.417], [-3.141, 1.82, 5.416], [-6.295, 1.822, 7.397], [-3.14, 1.821, 7.398], [-7.865, 4.538, 7.385], [-1.57, 4.538, 7.386], [-4.718, 4.547, 7.426], [-9.436, 1.805, 7.433], [-4.718, 2.713, 7.92], [-6.317, 0.008, 7.934], [-3.119, 0.008, 7.936], [-1.574, 2.74, 7.957], [-7.863, 2.74, 7.956], [-9.436, 5.415, 7.979], [-6.309, 0.019, 9.853], [-3.13, 0.017, 9.856], [-4.719, 2.726, 9.857], [-1.577, 2.743, 9.87], [-7.863, 2.744, 9.869], [-0.002, 1.79, 10.364], [-4.72, 4.561, 10.263], [-0.002, 5.367, 9.88], [-6.309, 1.832, 10.499], [-3.131, 1.83, 10.5], [-7.819, 4.523, 10.721], [-1.62, 4.522, 10.726], [-9.428, 0.535, 12.766], [-6.254, 1.872, 13.182], [-3.162, 1.869, 13.187], [-7.243, 4.576, 13.258], [-2.167, 4.572, 13.267], [-9.423, 3.164, 13.996], [-4.709, 4.534, 14.429], [-2.425, 2.991, 15.611], [-7.002, 2.996, 15.607], [-7.844, 5.727, 15.606], [-1.579, 5.727, 15.613], [-4.712, 1.588, 16.253], [-9.43, 2.874, 17.141], [-7.063, 1.415, 17.925], [-3.163, 4.104, 18.01], [-6.257, 4.106, 18.006], [-2.358, 1.42, 17.935], [-9.426, 5.432, 18.713], [-4.706, 0.87, 19.516]]}, "structure_relaxed_in_r2scan": {"lattice_angstrom": [[0.0, 5.448, 0.0], [-9.436, 0.0, 0.0], [1.577, -2.153, 35.164]], "species": ["Sn", "Sn", "Rh", "Rh", "Sn", "Rh", "Rh", "Sn", "Sn", "Sn", "N", "N", "N", "N", "N", "N", "Ga", "Ga", "Ga", "Ga", "Ga", "Ga", "N", "N", "N", "N", "N", "N", "Al", "Al", "Al", "Al", "Al", "Al", "N", "N", "N", "N", "N", "N", "Ga", "Ga", "Ga", "Ga", "Ga", "Ga", "N", "N", "N", "N", "N", "N", "Al", "Al", "Al", "Al", "Al", "Al", "N", "N", "N", "N", "N", "N", "Ga", "Ga", "Ga", "Ga", "Ga", "Ga", "N", "N", "N", "N", "N", "N", "Al", "Al", "Al", "Al", "Al", "Al", "N", "N", "N", "N", "N", "N", "Ga", "Ga", "Ga", "Ga", "Ga", "Ga", "N", "N", "N", "N", "N", "N", "Al", "Al", "Al", "Al", "Al", "Al", "N", "N", "N", "N", "N", "Ga", "Ga", "N", "Ga", "Ga", "Ga", "Ga", "Sn", "Sn", "Sn", "Rh", "Rh", "Sn", "Sn", "Rh", "Rh", "Sn", "Sn", "Sn", "Sn", "Rh", "Sn", "Sn", "Rh", "Sn", "Sn"], "cartesian_positions_angstrom": [[-0.076, 4.756, -14.946], [-3.069, 4.756, -14.945], [-3.682, 2.078, -14.845], [-8.9, 2.078, -14.845], [-1.573, 1.82, -12.781], [-8.898, 0.19, -12.624], [-3.684, 0.19, -12.624], [-6.291, 0.13, -12.578], [-4.724, 2.896, -12.562], [-7.858, 2.895, -12.562], [-1.573, 2.66, -10.66], [-9.4, 5.439, -10.524], [-3.181, 5.439, -10.524], [-6.291, 0.015, -10.399], [-7.87, 2.744, -10.422], [-4.711, 2.744, -10.422], [-1.573, 4.512, -10.042], [-3.123, 1.791, -9.872], [-0.022, 1.791, -9.872], [-4.701, 4.565, -9.792], [-7.88, 4.565, -9.793], [-6.291, 1.83, -9.788], [-1.572, 4.525, -7.972], [-3.139, 1.814, -7.899], [-0.007, 1.816, -7.899], [-6.29, 1.822, -7.844], [-4.717, 4.542, -7.842], [-7.866, 4.541, -7.842], [-1.573, 2.735, -7.34], [-3.122, 5.44, -7.339], [-0.022, 5.442, -7.339], [-7.874, 2.723, -7.301], [-4.706, 2.723, -7.302], [-6.291, 5.447, -7.288], [-6.291, 5.447, -5.399], [-7.869, 2.721, -5.409], [-3.136, 5.448, -5.432], [-4.713, 2.72, -5.409], [-0.009, -0.0, -5.432], [-1.573, 2.729, -5.434], [-7.872, 4.541, -4.764], [-9.443, 1.813, -4.766], [-4.71, 4.541, -4.764], [-6.291, 1.818, -4.757], [-1.573, 4.538, -4.763], [-3.138, 1.813, -4.766], [-7.864, 4.54, -2.798], [-9.436, 1.816, -2.798], [-4.718, 4.54, -2.798], [-6.291, 1.816, -2.798], [-1.573, 4.54, -2.798], [-3.145, 1.816, -2.798], [-6.291, 5.448, -2.226], [-7.864, 2.724, -2.226], [-3.145, 5.448, -2.226], [-4.718, 2.724, -2.226], [0.0, 0.0, -2.226], [-1.573, 2.724, -2.226], [-6.291, 5.448, -0.334], [-7.864, 2.724, -0.334], [-3.145, 5.448, -0.334], [-4.718, 2.724, -0.334], [0.0, 0.0, -0.334], [-1.573, 2.724, -0.334], [-7.864, 4.54, 0.334], [-9.436, 1.816, 0.334], [-4.718, 4.54, 0.334], [-6.291, 1.816, 0.334], [-1.573, 4.54, 0.334], [-3.145, 1.816, 0.334], [-7.864, 4.54, 2.3], [-9.436, 1.816, 2.3], [-4.718, 4.54, 2.3], [-6.291, 1.816, 2.3], [-1.573, 4.54, 2.3], [-3.145, 1.816, 2.3], [-6.291, 5.448, 2.872], [-7.864, 2.724, 2.872], [-3.145, 5.448, 2.872], [-4.718, 2.724, 2.872], [0.0, 0.0, 2.872], [-1.573, 2.724, 2.872], [-6.289, 5.448, 4.769], [-7.866, 2.722, 4.77], [-3.146, 5.448, 4.769], [-4.718, 2.726, 4.771], [0.0, -0.0, 4.766], [-1.57, 2.722, 4.77], [-7.865, 4.539, 5.422], [-9.436, 1.81, 5.436], [-4.718, 4.542, 5.428], [-6.293, 1.817, 5.424], [-1.571, 4.54, 5.422], [-3.143, 1.816, 5.424], [-6.292, 1.818, 7.391], [-3.144, 1.818, 7.391], [-7.861, 4.538, 7.381], [-1.575, 4.538, 7.381], [-4.718, 4.544, 7.403], [-9.436, 1.804, 7.408], [-4.718, 2.72, 7.946], [-6.304, 0.004, 7.958], [-3.131, 0.004, 7.958], [-1.572, 2.732, 7.963], [-7.864, 2.732, 7.963], [-9.436, 5.418, 7.984], [-6.292, 0.014, 9.864], [-3.144, 0.014, 9.866], [-4.718, 2.731, 9.859], [-1.574, 2.732, 9.855], [-7.862, 2.732, 9.854], [0.001, 1.786, 10.413], [-4.718, 4.55, 10.394], [0.0, 5.364, 9.868], [-6.304, 1.832, 10.528], [-3.132, 1.832, 10.528], [-7.818, 4.514, 10.707], [-1.616, 4.514, 10.708], [-9.432, 0.533, 12.778], [-6.275, 1.883, 13.21], [-3.153, 1.883, 13.21], [-7.241, 4.56, 13.227], [-2.185, 4.56, 13.23], [-9.431, 3.155, 13.994], [-4.714, 4.544, 14.435], [-2.456, 3.036, 15.636], [-6.977, 3.036, 15.635], [-7.832, 5.728, 15.591], [-1.596, 5.728, 15.592], [-4.715, 1.57, 16.242], [-9.432, 2.895, 17.126], [-7.091, 1.414, 17.91], [-3.167, 4.129, 18.058], [-6.26, 4.129, 18.057], [-2.332, 1.415, 17.91], [-9.432, 5.451, 18.678], [-4.713, 0.986, 19.485]]}}, {"contact_face": "(100)", "contact_strains_percent": [-2.2, -4.7], "area_angstrom2": 34.3, "formula": "Al16Ga20N36Rh7Sn15", "electron_barrier_eV": 1.38, "hole_barrier_eV": 2.8, "interface_energy_J_per_m2": 1.6, "rough_electron_barrier_at_the_opposite_face_eV": 1.89, "k_mesh": [6, 4, 1], "largest_force_eV_per_angstrom": 0.083, "relaxation_settled": true, "thickest_mixed_layer_angstrom": 0.0, "contact_atoms": 22, "contact_atoms_over_3.6_angstrom_from_the_semiconductors": 14, "structure_from_the_learned_potential": {"lattice_angstrom": [[0.0, 5.448, 0.0], [-6.291, 0.0, 0.0], [2.087, -0.953, 36.077]], "species": ["Sn", "Sn", "Rh", "Rh", "Rh", "Sn", "Sn", "Sn", "N", "N", "N", "N", "Ga", "Ga", "Ga", "Ga", "N", "N", "N", "N", "Al", "Al", "Al", "Al", "N", "N", "N", "N", "Ga", "Ga", "Ga", "Ga", "N", "N", "N", "N", "Al", "Al", "Al", "Al", "N", "N", "N", "N", "Ga", "Ga", "Ga", "Ga", "N", "N", "N", "N", "Al", "Al", "Al", "Al", "N", "N", "N", "N", "Ga", "Ga", "Ga", "Ga", "N", "N", "N", "N", "Al", "Al", "Al", "Al", "N", "N", "N", "N", "Ga", "Ga", "Ga", "Ga", "Sn", "Sn", "Sn", "Sn", "Rh", "Rh", "Sn", "Sn", "Sn", "Sn", "Rh", "Rh", "Sn", "Sn"], "cartesian_positions_angstrom": [[-3.871, 5.437, -15.485], [-1.929, 2.718, -15.377], [-5.974, 4.024, -14.664], [-5.981, 1.392, -14.618], [-1.799, 2.758, -12.772], [-4.472, 2.715, -12.75], [-2.861, 5.455, -12.636], [-0.038, 5.39, -12.525], [-1.595, 2.729, -10.566], [-4.727, 2.721, -10.568], [-3.14, 0.002, -10.476], [-6.273, 5.443, -10.443], [-0.028, 1.857, -9.886], [-3.137, 1.831, -9.863], [-4.691, 4.519, -9.835], [-1.582, 4.5, -9.831], [-0.001, 1.82, -7.918], [-3.149, 1.818, -7.902], [-4.714, 4.532, -7.895], [-1.571, 4.537, -7.887], [0.002, 0.004, -7.323], [-3.144, 0.003, -7.314], [-1.573, 2.72, -7.311], [-4.721, 2.718, -7.312], [-3.146, 5.449, -5.429], [-4.721, 2.723, -5.427], [0.0, 0.002, -5.434], [-1.574, 2.722, -5.426], [-4.719, 4.541, -4.758], [-6.292, 1.816, -4.755], [-1.572, 4.541, -4.759], [-3.147, 1.816, -4.755], [-4.718, 4.54, -2.798], [-6.291, 1.816, -2.798], [-1.573, 4.54, -2.798], [-3.145, 1.816, -2.798], [-3.145, 5.448, -2.226], [-4.718, 2.724, -2.226], [0.0, 0.0, -2.226], [-1.573, 2.724, -2.226], [-3.145, 5.448, -0.334], [-4.718, 2.724, -0.334], [0.0, 0.0, -0.334], [-1.573, 2.724, -0.334], [-4.718, 4.54, 0.334], [-6.291, 1.816, 0.334], [-1.573, 4.54, 0.334], [-3.145, 1.816, 0.334], [-4.718, 4.54, 2.3], [-6.291, 1.816, 2.3], [-1.573, 4.54, 2.3], [-3.145, 1.816, 2.3], [-3.145, 5.448, 2.872], [-4.718, 2.724, 2.872], [0.0, 0.0, 2.872], [-1.573, 2.724, 2.872], [-3.147, 5.45, 4.779], [-4.718, 2.725, 4.779], [-0.002, 0.001, 4.772], [-1.573, 2.726, 4.772], [-4.723, 4.544, 5.421], [-6.294, 1.815, 5.417], [-1.571, 4.54, 5.417], [-3.142, 1.82, 5.421], [-1.568, 4.538, 7.398], [-3.135, 1.822, 7.411], [-4.726, 4.546, 7.411], [-0.002, 1.812, 7.399], [-4.724, 2.72, 7.927], [-1.556, 2.732, 7.959], [-0.014, 5.455, 7.96], [-3.137, -0.004, 7.926], [-3.135, 5.437, 9.836], [-1.54, 2.737, 9.894], [-4.728, 2.714, 9.838], [-0.032, 5.46, 9.896], [0.023, 1.816, 10.585], [-3.144, 1.815, 10.43], [-4.72, 4.539, 10.432], [-1.596, 4.54, 10.586], [-2.889, 1.764, 13.048], [-4.942, 4.494, 13.055], [-1.786, 4.494, 13.629], [-6.042, 1.771, 13.629], [-3.915, 3.131, 15.119], [-3.897, 0.404, 15.131], [-1.706, 1.764, 16.109], [-6.109, 4.499, 16.13], [-2.911, 4.487, 17.296], [-4.911, 1.768, 17.281], [-0.745, 0.411, 18.432], [-0.754, 3.125, 18.395], [-2.901, 1.752, 19.356], [-4.935, 4.49, 19.443]]}, "structure_relaxed_in_r2scan": {"lattice_angstrom": [[0.0, 5.448, 0.0], [-6.291, 0.0, 0.0], [1.977, -1.007, 36.101]], "species": ["Sn", "Sn", "Rh", "Rh", "Rh", "Sn", "Sn", "Sn", "N", "N", "N", "N", "Ga", "Ga", "Ga", "Ga", "N", "N", "N", "N", "Al", "Al", "Al", "Al", "N", "N", "N", "N", "Ga", "Ga", "Ga", "Ga", "N", "N", "N", "N", "Al", "Al", "Al", "Al", "N", "N", "N", "N", "Ga", "Ga", "Ga", "Ga", "N", "N", "N", "N", "Al", "Al", "Al", "Al", "N", "N", "N", "N", "Ga", "Ga", "Ga", "Ga", "N", "N", "N", "N", "Al", "Al", "Al", "Al", "N", "N", "N", "N", "Ga", "Ga", "Ga", "Ga", "Sn", "Sn", "Sn", "Sn", "Rh", "Rh", "Sn", "Sn", "Sn", "Sn", "Rh", "Rh", "Sn", "Sn"], "cartesian_positions_angstrom": [[-3.761, 5.408, -15.493], [-1.831, 2.7, -15.372], [-5.912, 4.021, -14.668], [-5.877, 1.371, -14.626], [-1.815, 2.746, -12.736], [-4.474, 2.735, -12.747], [-2.92, 5.453, -12.624], [-0.122, 5.403, -12.553], [-1.589, 2.729, -10.536], [-4.723, 2.722, -10.546], [-3.14, 0.004, -10.449], [-6.282, 5.443, -10.45], [-0.022, 1.849, -9.889], [-3.137, 1.834, -9.861], [-4.702, 4.524, -9.844], [-1.58, 4.503, -9.83], [-0.002, 1.818, -7.906], [-3.15, 1.819, -7.888], [-4.718, 4.533, -7.887], [-1.571, 4.536, -7.874], [0.002, 0.004, -7.322], [-3.146, 0.002, -7.318], [-1.573, 2.72, -7.313], [-4.722, 2.72, -7.315], [-3.146, 5.449, -5.423], [-4.72, 2.724, -5.421], [0.001, 0.003, -5.426], [-1.573, 2.723, -5.42], [-4.719, 4.541, -4.762], [-6.291, 1.816, -4.759], [-1.572, 4.541, -4.764], [-3.147, 1.816, -4.761], [-4.718, 4.54, -2.798], [-6.291, 1.816, -2.798], [-1.573, 4.54, -2.798], [-3.145, 1.816, -2.798], [-3.145, 5.448, -2.226], [-4.718, 2.724, -2.226], [0.0, 0.0, -2.226], [-1.573, 2.724, -2.226], [-3.145, 5.448, -0.334], [-4.718, 2.724, -0.334], [0.0, 0.0, -0.334], [-1.573, 2.724, -0.334], [-4.718, 4.54, 0.334], [-6.291, 1.816, 0.334], [-1.573, 4.54, 0.334], [-3.145, 1.816, 0.334], [-4.718, 4.54, 2.3], [-6.291, 1.816, 2.3], [-1.573, 4.54, 2.3], [-3.145, 1.816, 2.3], [-3.145, 5.448, 2.872], [-4.718, 2.724, 2.872], [0.0, 0.0, 2.872], [-1.573, 2.724, 2.872], [-3.145, 5.452, 4.773], [-4.717, 2.728, 4.773], [-0.0, 0.004, 4.766], [-1.57, 2.728, 4.766], [-4.722, 4.547, 5.427], [-6.292, 1.818, 5.424], [-1.569, 4.542, 5.424], [-3.139, 1.823, 5.427], [-1.565, 4.542, 7.388], [-3.132, 1.827, 7.397], [-4.727, 4.552, 7.398], [-0.002, 1.818, 7.388], [-4.722, 2.725, 7.941], [-1.554, 2.738, 7.982], [-0.013, 5.463, 7.982], [-3.136, 0.002, 7.94], [-3.134, 5.448, 9.827], [-1.534, 2.746, 9.897], [-4.72, 2.723, 9.827], [-0.03, 5.47, 9.898], [0.035, 1.833, 10.631], [-3.14, 1.822, 10.465], [-4.715, 4.544, 10.46], [-1.598, 4.555, 10.617], [-2.918, 1.806, 13.06], [-4.925, 4.548, 13.061], [-1.792, 4.492, 13.616], [-6.054, 1.78, 13.576], [-4.072, 3.08, 15.116], [-3.761, 0.344, 15.131], [-1.699, 1.743, 16.071], [-6.159, 4.49, 16.079], [-2.935, 4.441, 17.316], [-4.927, 1.706, 17.268], [-0.732, 0.367, 18.451], [-0.818, 3.072, 18.316], [-2.911, 1.686, 19.37], [-4.974, 4.417, 19.444]]}}], "notes_on_the_results": {"notes": ["the search could add or remove atoms at the chemical potentials given, as if from a reservoir, and the interface energy includes what that gained; had the two crystals been their only source, with pure elements left over or the alloy's proportions shifted, the same cells would give 1.63 J/m², or less if those elements reacted in turn"]}, "run_times": ["structure search with the learned potential PET-MAD, 4 runs (73 to 144 atoms): 310 to 484 s each on 16 vCPUs (AMD EPYC, Intel Xeon).", "r²SCAN relaxation in our DFT code, 4 runs (73 to 144 atoms): 127 to 719 s each on 16 vCPUs (Intel Xeon).", "r²SCAN single point in our DFT code (73 atoms): 209 s on 16 vCPUs (Intel Xeon).", "r²SCAN single point in our DFT code, 3 runs (94 to 144 atoms): 74 to 321 s each on 16 vCPUs (Intel Xeon)."]}